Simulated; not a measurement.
{"formula": "ZnP2", "space_group": "Pna2_1", "property": "band gap", "method": {"name": "HSE06, without phonons or spin–orbit coupling, but for the values that name the coupling", "program": "dft", "known_error": "In our tests on 150 semiconductors to which it gave 1 to 4 eV, HSE06 missed the measured gap by 0.3 eV on average, and was up to about 1 eV too narrow in ionic ones."}, "notes": ["HSE06's band edges were sought on its k-mesh, at points where the ground state's bands lie at or near their edges, and where its own levels pointed to a narrower gap. So a place that symmetry doesn't fix is usually taken from those bands, and is only rough.", "Coordinates of k are in the reciprocal axes of the conventional cell."], "values": {"band_gap_eV": 2.17, "gap_type": "indirect", "valence_top_at": "near k = (0.5, 0.5, 0.49)", "conduction_bottom_at": "near k = (0.5, 0.1, 0.08)", "least_direct_gap_eV": 2.55, "least_direct_gap_at": "near k = (0, 0.17, 0)", "band_gap_with_spin_orbit_eV": 2.16}, "measured": ["Measured on ZnP2 (P41212): band gap 2.18 eV (single crystal, 293 K).", "Measured on ZnP2 (P41212): band gap 2.14 eV (300 K, indirect absorption edge).", "Measured on ZnP2 (β, monoclinic): band gap 1.6 eV (single crystal, exciton series limit, exciton absorption series).", "Measured on ZnP2 (P43212): smallest direct gap 2.46 eV (at an unstated temperature).", "Measured on ZnP2 (P41212): smallest direct gap 2.46 eV (optical spectra)."], "structure": {"cell": {"a": 9.228, "b": 5.107, "c": 5.005}, "sites": [["Zn", "4a", 0.1482, 0.0968, 0], ["P", "4a", 0.0035, 0.7416, 0.156], ["P", "4a", 0.1319, 0.4305, 0.3354]], "relaxed_in": "r²SCAN", "starting_structure": "a calculated one from the Alexandria database"}, "ground_state": {"method": "r²SCAN", "program": "dft", "energy_above_hull_meV_per_atom": 0, "band_gap_eV": 1.66, "magnetic_order": "none"}, "notes_on_the_results": {"notes": ["The gap with spin–orbit coupling is HSE06's, less the 0.01 eV that the coupling takes from the gap in r²SCAN on this structure."]}, "run_times": {"this_property": ["HSE06 single point with band energies (12 atoms, 75 k-points, bands at 7 k-points): 82 s on 16 vCPUs (AMD EPYC).", "r²SCAN+SOC single point with band energies (12 atoms, 48 k-points, with a search for the band edges): 3.1 min on 16 vCPUs (AMD EPYC).", "Together these used 72 vCPU-minutes.", "Of these, the runs added for a study of the band edges with spin–orbit coupling used 50 vCPU-minutes."]}}